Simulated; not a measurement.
{"molecule": "MnI(CO)4", "what": "How tetracarbonyliodomanganese ionises, takes up an electron and breaks into ions, in the gas", "formula": "C4IMnO4", "ligands": {"CO": "carbonyl"}, "about": "Each species is calculated as one molecule in vacuum, in its lowest form found. Molecules are chosen to fill series, and some have never been made.", "series": ["The ions of MI(CO)4, in the gas", "The ions of Mn(CO)4X, in the gas", "The ions of MnI(CO)ₙ, in the gas", "Ions by the loss of I from MI(CO)4, in the gas", "Ions by the loss of X from Mn(CO)4X, in the gas", "Ions by the loss of I from MnI(CO)ₙ, in the gas", "Ions by the loss of CO from MI(CO)4, in the gas", "Ions by the loss of CO from Mn(CO)4X, in the gas", "Ions by the loss of CO from MnI(CO)ₙ, in the gas"], "method": {"program": "PySCF 2.15.1, with density fitting. Our own code converges most of its orbitals, by direct minimisation, moves the atoms, and does some of its sums in a faster order.", "structures": "Relaxed in ωB97X-D3(BJ) and def2-TZVP (def2-SVP on C and H past 12 atoms), with core potentials beyond Kr, and with diffuse s and p functions for an anion. Differences of its forces gave the harmonic vibrations. Hirshfeld's charges and spins rest on spherical, spin-restricted Hartree–Fock atoms in their ground configurations, with fractional fillings.", "search": "A neutral's shapes, conformers and spins were searched with the learned potential OrbMol-v2, and then with DFT. Each ion was relaxed in its likely spins, first in def2-SVP, from the neutral's structure, from forms that the potential proposed and, with up to 8 atoms, from stretched and bent ones. It's the lowest form that any start reached, even if its bonds changed. Other isomers weren't searched for, and may lie lower.", "energies": "Differences of single points on those structures, with all electrons and scalar relativity (X2C), in x2c-TZVPPall with diffuse s, p and d functions (on H, x2c-TZVPall with a diffuse s). Each electronic state is the lowest found in ωB97X-D3(BJ), and the other methods start from it. Open shells are unrestricted, and so is a singlet where that was found to lower it. The main method is ωB97M-V, whose VV10 term is added after convergence, and B2GP-PLYP is a double hybrid. Each species has the spin that is lowest in ωB97M-V, unless all three other functionals put another lower. PBE0, and r²SCAN more so, tend to spread a hole or an extra electron too widely, which makes such ions too stable. An anion counts only if it holds its electron, in ωB97M-V and at its own structure, since the energy of one that doesn't depends on the basis.", "shared_terms": "Every method's value includes the same spin–orbit shift, from two-component X2C with Boettger's screening, in a split-valence basis, with 30% exact and 70% non-collinear Slater exchange, whose spin part is scaled where a transition metal's spin would otherwise change. In tests that scaling itself lowered a state by up to 0.14 eV (2% of an ionisation energy), and which states had it isn't recorded. The shift can also miss much of a degenerate level's lowering, which matters most in small radicals of heavy metals. Adiabatic values and thresholds are for 0 K, with the same unscaled zero-point energies. Vertical ones have none. An affinity is positive where the anion lies below the neutral.", "neutrals_whose_search_was_refined_in_PBE0-D3(BJ)_in_dft": ["MnI(CO)4", "Mn(CO)4", "CO"]}, "checks_against_measurements": ["On 24 measured vertical ionisation energies of transition metals' compounds (d⁰ and d¹⁰ halides and oxides, metallocenes and two carbonyls), ωB97M-V is off by a mean of 0.22 eV (2.3%), which passes the limit of 5% that was set beforehand, as do its trends. It had no case like this one, so this counts as unchecked.", "On 23 measured adiabatic ionisation energies of transition metals' compounds (small oxides, carbonyls, Cp compounds and three monofluorides), ωB97M-V is off by a mean of 0.22 eV (2.9%), which passes the limit of 5% that was set beforehand, as do its trends. It had no case like this one, so this counts as unchecked.", "On 36 measured adiabatic electron affinities of transition metals' compounds (mostly oxides and carbonyls, with only two halides), ωB97M-V is off by a mean of 0.20 eV (9.8%), which passes the limit of 12% that was set beforehand, as do its trends. It had no case like this one, so this counts as unchecked.", "On 14 measured vertical detachment energies (two thirds of them of metal halides' closed-shell anions), ωB97M-V is off by a mean of 0.13 eV (2.7%), but that is too few to judge. It gave no value for 1 more. Its mean signed error is -2.0%, and its largest is 0.22 eV. Its differences between related molecules are 17% off, and 5 of the 5 that are clearly not zero have the right sign. The other methods' mean errors are PBE0-D3(BJ) 11.1% on 14, r²SCAN-D4 15.0% on 14, B2GP-PLYP-D3(BJ) 5.4% on 14, CCSD(T) 1.2% on 14.", "On 16 measured thresholds of dissociative ionisation (of halomethanes, three hydrides and three carbonyls), ωB97M-V is off by a mean of 0.25 eV (2.1%), which passes the limit of 3% that was set beforehand, as do its trends. It had no case like this one, so this counts as unchecked.", "Vertical affinities and the other thresholds have no check of their own."], "check_of_the_search": "120 of these molecules, of up to 25 atoms, were drawn at random and calculated again from other starts, with twice the search. Of 63 main-group ones, 59 kept their ionisation energies and adiabatic affinity within 0.05 eV (about 0.5% of an ionisation energy), and in 1 a value changed by over 0.2 eV or only one search found the ion. Of 57 with a transition metal, 54 kept their ionisation energies and adiabatic affinity within 0.05 eV (about 0.5% of an ionisation energy), and in none a value changed by over 0.2 eV or only one search found the ion.", "check_in_a_second_code": "Psi4 1.11 repeated ωB97M-V's single points for 56 small molecules drawn at random, from its own first guess and with no search for the electronic state. Of 99 adiabatic ionisation energies and affinities, 88 agree within 0.02 eV (about 0.2% of an ionisation energy, or 1% of an affinity), and 9 differ by over 0.1 eV. In 8 of those Psi4's total energies are the higher, as they would be if it stopped in a higher state. The median difference is 0.3 meV. ", "doubts": ["ωB97X-D3(BJ)'s bonds from iodine to heavy atoms are often 1 to 2% shorter than PBE0-D3(BJ)'s, and probably too short and stiff. We estimate that this lowers every method's vertical affinity and detachment energy by about 0.05 eV for each iodine, and by up to 0.3 eV (10 to 17%) in SnI4.", "Some of these results are doubtful; see the notes after them."], "ionisation": {"vertical_ionisation_energy": {"eV": {"ωB97M-V": 8.65, "PBE0-D3(BJ)": 8.56, "r²SCAN-D4": 8.6, "B2GP-PLYP-D3(BJ)": 9.35}, "agreement": "They agree on its sign, and span 0.79 eV (9% of ωB97M-V's).", "of_which_eV": {"spin–orbit": -0.05}}, "adiabatic_ionisation_energy": {"eV": {"ωB97M-V": 7.39, "PBE0-D3(BJ)": 7.99, "r²SCAN-D4": 9.23, "B2GP-PLYP-D3(BJ)": 8.71}, "agreement": "They agree on its sign, and span 1.84 eV (25% of ωB97M-V's).", "of_which_eV": {"zero-point": -0.19, "spin–orbit": 0.01}}, "the_ion's_relaxation_from_the_neutral's_structure_in_ωB97M-V_eV": -1.12, "the_orbital_that_is_emptied_in_ωB97M-V": {"percent_on": {"I 5p": 56, "Mn 3d": 36}, "rms_radius_Å": 1.9, "without_that_electron_it_is_a": "doublet"}}, "attachment": {"vertical_electron_affinity": {"eV": {"ωB97M-V": 2.01, "PBE0-D3(BJ)": 2.24, "r²SCAN-D4": 2.34, "B2GP-PLYP-D3(BJ)": 1.66}, "agreement": "They agree on its sign, and span 0.68 eV (34% of ωB97M-V's).", "of_which_eV": {"spin–orbit": -0.02}}, "adiabatic_electron_affinity": {"eV": {"ωB97M-V": 2.3, "PBE0-D3(BJ)": 2.58, "r²SCAN-D4": 2.74, "B2GP-PLYP-D3(BJ)": 2.2}, "agreement": "They agree on its sign, and span 0.54 eV (23% of ωB97M-V's).", "of_which_eV": {"zero-point": 0.02, "spin–orbit": -0.02}}, "anion's_vertical_detachment_energy": {"eV": {"ωB97M-V": 2.55, "PBE0-D3(BJ)": 2.76, "r²SCAN-D4": 2.83, "B2GP-PLYP-D3(BJ)": 2.32}, "agreement": "They agree on its sign, and span 0.51 eV (20% of ωB97M-V's).", "of_which_eV": {"spin–orbit": -0.02}}, "the_ion's_relaxation_from_the_neutral's_structure_in_ωB97M-V_eV": -0.27, "the_extra_electron's_orbital_in_the_relaxed_anion_in_ωB97M-V": {"percent_on": {"Mn 3d": 55, "C 2p": 19, "O 2p": 9, "I 5p": 8, "C 2s": 6, "beyond the free atoms' filled and partly filled shells": 4}, "rms_radius_Å": 1.8, "without_that_electron_it_is_a": "singlet"}}, "breaking": {"a_threshold_is": "The least energy that an electron has to bring, for two parts at rest in their lowest forms. An ion can appear later than that, since no barrier or rate of breaking is calculated, and attachment happens only at the molecule's resonances, which aren't calculated either. A negative threshold means that the step gives out energy. To break a bond into neutrals or an ion pair, an electron usually has to excite the molecule first, which can take several eV more than the energy given. Only the breaks that are listed were calculated, and another, such as one within a ligand or the loss of H2 or HX, may need less.", "breaks": [{"parts": [{"species": "Mn(CO)4", "name": "tetracarbonylmanganese", "spins": {"Mn(CO)4": "doublet", "Mn(CO)4⁺": "quintet", "Mn(CO)4⁻": "triplet"}, "in_ωB97M-V_eV": {"adiabatic ionisation energy": 6.46, "adiabatic electron affinity": 1.96}}, {"species": "I", "name": "iodine atom", "spins": {"I": "doublet", "I⁺": "triplet", "I⁻": "singlet"}, "in_ωB97M-V_eV": {"adiabatic ionisation energy": 10.32, "adiabatic electron affinity": 2.92}}], "thresholds": [{"bond dissociation energy at 0 K": "MnI(CO)4 → Mn(CO)4 + I", "eV": {"ωB97M-V": 2.87, "PBE0-D3(BJ)": 2.72, "r²SCAN-D4": 2.79, "B2GP-PLYP-D3(BJ)": 3.03}, "agreement": "They agree on its sign, and span 0.31 eV (11% of ωB97M-V's).", "of_which_eV": {"zero-point": -0.07, "spin–orbit": -0.27}}, {"dissociative ionisation": "e⁻ + MnI(CO)4 → Mn(CO)4⁺ + I + 2 e⁻", "eV": {"ωB97M-V": 9.33, "PBE0-D3(BJ)": 9.79, "r²SCAN-D4": 10.7, "B2GP-PLYP-D3(BJ)": 10.77}, "agreement": "They agree on its sign, and span 1.44 eV (15% of ωB97M-V's).", "of_which_eV": {"zero-point": -0.17, "spin–orbit": -0.27}, "dissociation_energy_of_MnI(CO)4⁺_into_these_in_ωB97M-V_eV": 1.94}, {"dissociative ionisation": "e⁻ + MnI(CO)4 → Mn(CO)4 + I⁺ + 2 e⁻", "eV": {"ωB97M-V": 13.19, "PBE0-D3(BJ)": 13.08, "r²SCAN-D4": 13.17, "B2GP-PLYP-D3(BJ)": 13.29}, "agreement": "They agree on its sign, and span 0.21 eV (2% of ωB97M-V's).", "of_which_eV": {"zero-point": -0.07, "spin–orbit": -0.48}, "dissociation_energy_of_MnI(CO)4⁺_into_these_in_ωB97M-V_eV": 5.8}, {"dissociative attachment": "e⁻ + MnI(CO)4 → Mn(CO)4⁻ + I", "eV": {"ωB97M-V": 0.91, "PBE0-D3(BJ)": 0.57, "r²SCAN-D4": 0.28, "B2GP-PLYP-D3(BJ)": -0.52}, "agreement": "They disagree on its sign, and span 1.43 eV (157% of ωB97M-V's).", "of_which_eV": {"zero-point": -0.07, "spin–orbit": -0.27}, "dissociation_energy_of_MnI(CO)4⁻_into_these_in_ωB97M-V_eV": 3.22}, {"dissociative attachment": "e⁻ + MnI(CO)4 → Mn(CO)4 + I⁻", "eV": {"ωB97M-V": -0.06, "PBE0-D3(BJ)": -0.25, "r²SCAN-D4": -0.22, "B2GP-PLYP-D3(BJ)": 0.11}, "agreement": "They disagree on its sign, and span 0.36 eV (600% of ωB97M-V's).", "of_which_eV": {"zero-point": -0.07, "spin–orbit": 0.03}, "dissociation_energy_of_MnI(CO)4⁻_into_these_in_ωB97M-V_eV": 2.25}, {"ion pair": "e⁻ + MnI(CO)4 → Mn(CO)4⁺ + I⁻ + e⁻", "eV": {"ωB97M-V": 6.41, "PBE0-D3(BJ)": 6.82, "r²SCAN-D4": 7.69, "B2GP-PLYP-D3(BJ)": 7.86}, "agreement": "They agree on its sign, and span 1.45 eV (23% of ωB97M-V's).", "of_which_eV": {"zero-point": -0.17, "spin–orbit": 0.03}}]}, {"parts": [{"species": "MnI(CO)3", "name": "tricarbonyliodomanganese", "spins": {"MnI(CO)3": "singlet", "MnI(CO)3⁺": "sextet", "MnI(CO)3⁻": "doublet"}, "in_ωB97M-V_eV": {"adiabatic ionisation energy": 6.71, "adiabatic electron affinity": 2.07}}, {"species": "CO", "name": "carbon monoxide", "spins": {"CO": "singlet", "CO⁺": "doublet"}, "in_ωB97M-V_eV": {"adiabatic ionisation energy": 14.21}, "notes": ["No form of CO⁻ was found that holds its electron and lies less than 1 eV above CO, in ωB97X-D3(BJ) and without zero-point energy."]}], "thresholds": [{"bond dissociation energy at 0 K": "MnI(CO)4 → MnI(CO)3 + CO", "eV": {"ωB97M-V": 1.06, "PBE0-D3(BJ)": 1.29, "r²SCAN-D4": 1.35, "B2GP-PLYP-D3(BJ)": 1.46}, "agreement": "They agree on its sign, and span 0.40 eV (38% of ωB97M-V's).", "of_which_eV": {"zero-point": -0.1, "spin–orbit": 0.01}}, {"dissociative ionisation": "e⁻ + MnI(CO)4 → MnI(CO)3⁺ + CO + 2 e⁻", "eV": {"ωB97M-V": 7.77, "PBE0-D3(BJ)": 8.39, "r²SCAN-D4": 9.6, "B2GP-PLYP-D3(BJ)": 9.12}, "agreement": "They agree on its sign, and span 1.83 eV (24% of ωB97M-V's).", "of_which_eV": {"zero-point": -0.23, "spin–orbit": 0.01}, "dissociation_energy_of_MnI(CO)4⁺_into_these_in_ωB97M-V_eV": 0.38}, {"dissociative ionisation": "e⁻ + MnI(CO)4 → MnI(CO)3 + CO⁺ + 2 e⁻", "eV": {"ωB97M-V": 15.27, "PBE0-D3(BJ)": 15.27, "r²SCAN-D4": 15.19, "B2GP-PLYP-D3(BJ)": 15.49}, "agreement": "They agree on its sign, and span 0.30 eV (2% of ωB97M-V's).", "of_which_eV": {"zero-point": -0.1, "spin–orbit": 0.01}, "dissociation_energy_of_MnI(CO)4⁺_into_these_in_ωB97M-V_eV": 7.88}, {"dissociative attachment": "e⁻ + MnI(CO)4 → MnI(CO)3⁻ + CO", "eV": {"ωB97M-V": -1.01, "PBE0-D3(BJ)": -1.02, "r²SCAN-D4": -1.07, "B2GP-PLYP-D3(BJ)": -0.18}, "agreement": "They agree on its sign, and span 0.89 eV (88% of ωB97M-V's).", "of_which_eV": {"zero-point": -0.14, "spin–orbit": 0.02}, "dissociation_energy_of_MnI(CO)4⁻_into_these_in_ωB97M-V_eV": 1.29}, {"ion pair": "e⁻ + MnI(CO)4 → MnI(CO)3⁻ + CO⁺ + e⁻", "eV": {"ωB97M-V": 13.2, "PBE0-D3(BJ)": 12.95, "r²SCAN-D4": 12.77, "B2GP-PLYP-D3(BJ)": 13.85}, "agreement": "They agree on its sign, and span 1.08 eV (8% of ωB97M-V's).", "of_which_eV": {"zero-point": -0.13, "spin–orbit": 0.02}}]}], "notes": ["In ωB97M-V the lowest dissociative ionisation here is e⁻ + MnI(CO)4 → MnI(CO)3⁺ + CO + 2 e⁻, at 7.77 eV. It's the lowest in the other methods too.", "In ωB97M-V the lowest dissociative attachment here is e⁻ + MnI(CO)4 → MnI(CO)3⁻ + CO, at -1.01 eV. Another is lower in B2GP-PLYP-D3(BJ)."]}, "structures": [{"species": "MnI(CO)4", "spin": "singlet", "in_ωB97X-D3(BJ)": {"parts": [{"part": "Mn", "count": 1, "Hirshfeld_charge_e": 0.0}, {"part": "I", "count": 1, "distances_Å": {"Mn–I": 2.524}, "Hirshfeld_charge_e": -0.15}, {"part": "CO", "count": 2, "distances_Å": {"Mn–C": 1.882}, "Hirshfeld_charge_e": 0.06}, {"part": "CO", "count": 2, "distances_Å": {"Mn–C": 1.816}, "Hirshfeld_charge_e": 0.02}], "angles_degrees": {"C–Mn–C": [92, 173], "C–Mn–I": [87, 134, 135]}, "zero_point_energy_eV": 0.96, "atoms_Å": "Mn 0.000 0.000 0.000; I -1.846 -0.587 -1.619; C 1.172 -0.862 -1.193; O 1.883 -1.376 -1.906; C 1.127 1.409 0.202; O 1.821 2.305 0.300; C -1.330 0.815 1.052; O -2.126 1.307 1.687; C 0.721 -0.847 1.435; O 1.151 -1.404 2.328"}}, {"species": "MnI(CO)4⁺", "spin": "sextet", "⟨S²⟩_in_ωB97M-V": 8.76, "spins_relaxed": ["doublet", "quartet", "sextet"], "electronic_energies_of_other_low_spins_over_this_one_eV": {"quartet": {"ωB97M-V": 0.46, "PBE0-D3(BJ)": 0.02, "r²SCAN-D4": -0.66, "B2GP-PLYP-D3(BJ)": 0.46}}, "starts_relaxed": {"by the learned potential": 60, "by DFT": 7}, "in_ωB97X-D3(BJ)": {"parts": [{"part": "Mn", "count": 1, "Hirshfeld_charge_e": 0.32, "Hirshfeld_spin": 4.51}, {"part": "I", "count": 1, "distances_Å": {"Mn–I": 2.494}, "Hirshfeld_charge_e": -0.14, "Hirshfeld_spin": 0.23}, {"part": "CO", "count": 4, "distances_Å": {"Mn–C": 2.401}, "Hirshfeld_charge_e": 0.2, "Hirshfeld_spin": 0.07}], "angles_degrees": {"C–Mn–C": [86, 87, 150, 154], "C–Mn–I": [103, 105]}, "zero_point_energy_eV": 0.768, "atoms_Å": "Mn 0.000 0.000 0.000; I -1.733 -0.248 -1.776; C 1.839 -1.298 -0.836; O 2.579 -1.938 -1.373; C 1.266 1.937 -0.612; O 1.747 2.852 -1.033; C -1.082 1.399 1.621; O -1.734 2.045 2.255; C -0.401 -1.813 1.511; O -0.721 -2.701 2.106"}}, {"species": "MnI(CO)4⁻", "spin": "doublet", "⟨S²⟩_in_ωB97M-V": 0.76, "spins_relaxed": ["doublet", "quartet"], "starts_relaxed": {"by the learned potential": 22, "by DFT": 3}, "in_ωB97X-D3(BJ)": {"parts": [{"part": "Mn", "count": 1, "Hirshfeld_charge_e": -0.12, "Hirshfeld_spin": 0.73}, {"part": "I", "count": 1, "distances_Å": {"Mn–I": 2.63}, "Hirshfeld_charge_e": -0.36, "Hirshfeld_spin": 0.07}, {"part": "CO", "count": 2, "distances_Å": {"Mn–C": 1.84}, "Hirshfeld_charge_e": -0.09, "Hirshfeld_spin": 0.05}, {"part": "CO", "count": 2, "distances_Å": {"Mn–C": 1.793}, "Hirshfeld_charge_e": -0.16, "Hirshfeld_spin": 0.05}], "angles_degrees": {"C–Mn–C": [91, 92, 101, 175], "C–Mn–I": [87, 88, 128, 131]}, "zero_point_energy_eV": 0.938, "atoms_Å": "Mn 0.000 0.000 0.000; I -1.937 -0.651 -1.656; C 1.164 -0.825 -1.162; O 1.909 -1.332 -1.870; C 1.043 1.456 0.079; O 1.742 2.371 0.175; C -1.283 0.802 1.048; O -2.064 1.306 1.717; C 0.633 -0.939 1.392; O 1.080 -1.499 2.299"}}], "notes_on_the_results": {"doubts": ["ωB97M-V lies 0.62 eV outside the other functionals' range for e⁻ + MnI(CO)4 → MnI(CO)3⁺ + CO + 2 e⁻ (and over 0.3 eV for the adiabatic ionisation energy and 3 more thresholds), so the main value is unsure. In smaller compounds of transition metals where it did so, CCSD(T) usually lay towards the others.", "The double hybrid lies 0.84 eV outside the other functionals' range for e⁻ + MnI(CO)4 → MnI(CO)3⁻ + CO (and over 0.6 eV for the vertical ionisation energy and 2 more thresholds). Either side may be wrong, as where one determinant describes a species badly.", "The spin–orbit shift, which is only rough for a transition metal's ions, is 0.48 eV for e⁻ + MnI(CO)4 → Mn(CO)4 + I⁺ + 2 e⁻.", "The methods disagree on the spin of MnI(CO)4⁺: the quartet is lower in r²SCAN-D4, by up to 0.66 eV. The relaxed MnI(CO)4⁺ is taken as the sextet in every method.", "In the reference determinant of B2GP-PLYP-D3(BJ), MnI(CO)4⁻ is a mixture of spins (⟨S²⟩ is 1.31, against 0.75 for a pure doublet), which makes B2GP-PLYP-D3(BJ) less sure.", "The quartet of Mn(CO)4 lies too close to its doublet to be sure of its spin.", "In the reference determinant of B2GP-PLYP-D3(BJ), Mn(CO)4 is a mixture of spins (⟨S²⟩ is 1.08, against 0.75 for a pure doublet), which makes B2GP-PLYP-D3(BJ) less sure.", "The methods disagree on the spin of Mn(CO)4⁺: the triplet is lower in r²SCAN-D4 and B2GP-PLYP-D3(BJ), by up to 0.14 eV. The relaxed Mn(CO)4⁺ is taken as the quintet in every method.", "The methods disagree on the spin of Mn(CO)4⁺: the singlet is lower in r²SCAN-D4, by up to 0.07 eV. The relaxed Mn(CO)4⁺ is taken as the quintet in every method.", "The quintet of MnI(CO)3 lies too close to its singlet to be sure of its spin.", "In the reference determinant of B2GP-PLYP-D3(BJ), MnI(CO)3⁻ is a mixture of spins (⟨S²⟩ is 1.70, against 0.75 for a pure doublet), which makes B2GP-PLYP-D3(BJ) less sure.", "In the reference determinant of B2GP-PLYP-D3(BJ), MnI(CO)4⁻ at the neutral's structure is a mixture of spins (⟨S²⟩ is 1.40, against 0.75 for a pure doublet), which makes B2GP-PLYP-D3(BJ) less sure.", "In r²SCAN-D4 the adiabatic ionisation energy is above the vertical one, by up to 0.77 eV in electronic energy, which a method's own lowest structures and states couldn't give. These are single points on ωB97X-D3(BJ)'s, so at least one of the two values is poor there."]}, "run_times": ["ωB97X-D3(BJ) relaxations of a neutral species, with its vibrations, and its single points in four functionals and with spin–orbit coupling, and its ions at that structure, its Hartree–Fock orbitals and its dipole in small fields, in PySCF, 3 runs (8 to 10 atoms): 2,385 to 4,611 s each on 8 vCPUs (AMD EPYC).", "search over the ions' shapes, conformers and spins, with the learned potential OrbMol-v2, 3 runs (8 to 10 atoms): 30 to 53 s each on 4 vCPUs (AMD EPYC).", "ωB97X-D3(BJ) relaxations of a cation, with its vibrations, and its single points in four functionals and with spin–orbit coupling, in PySCF, 3 runs (8 to 10 atoms): 2,038 to 4,377 s each on 8 vCPUs (AMD EPYC).", "ωB97X-D3(BJ) relaxations of an anion, with its vibrations, and its single points in four functionals and with spin–orbit coupling, in PySCF, 3 runs (8 to 10 atoms): 2,602 to 3,225 s each on 8 vCPUs (AMD EPYC).", "ωB97X-D3(BJ) relaxations of a neutral species, with its vibrations, and its single points in four functionals and with spin–orbit coupling, and its ions at that structure, its Hartree–Fock orbitals and its dipole in small fields, in PySCF, 2 runs (1 to 2 atoms): 21 to 43 s each on 4 vCPUs (AMD EPYC).", "ωB97X-D3(BJ) relaxations of a cation, with its vibrations, and its single points in four functionals and with spin–orbit coupling, in PySCF, 2 runs (1 to 2 atoms): 26 to 61 s each on 4 vCPUs (AMD EPYC).", "ωB97X-D3(BJ) relaxations of an anion, with its vibrations, and its single points in four functionals and with spin–orbit coupling, in PySCF (1 atoms): 39 s on 4 vCPUs (AMD EPYC).", "search over shapes, conformers and spins, with the learned potential OrbMol-v2 (8 atoms): 42 s on 4 vCPUs (AMD EPYC).", "ωB97X-D3(BJ) relaxations of an anion, in PySCF (2 atoms): 14 s on 4 vCPUs (AMD EPYC)."]}